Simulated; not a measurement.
{"formula": "Ta6FeGa", "space_group": "Pm-3", "property": "relaxed structure and formation energy", "method": {"name": "r²SCAN", "program": "dft", "known_error": "On magnetic metals in our tests, it missed measured formation enthalpies by 0.08 eV per atom and volumes by 2% on average. Its competing phases and elements may have used any of our builds. Put on one zero, their energies agreed within 0.13 meV per atom in nine of ten, but about one magnetic run in fifty ended in another state."}, "notes": ["A learned potential took the relaxation's first steps, and DFT finished it. No distortion of lower symmetry was looked for, except any that an order of spins or orbitals brings, so the crystal may be unstable against one.", "The values with spin–orbit coupling rest on a further run, with no atom moved and the spins started along c. All the others leave it out.", "The hull is built from a list of measured and predicted phases of these elements, in the same method. Most of those were relaxed by a learned potential and then loosely by DFT, which in a few left the potential's cell as it was.", "In our tests the cohesive energies of 22 transition metals missed by 0.4 eV per atom on average, and a compound carries its elements' errors in proportion.", "The states at the Fermi level are averaged over about 0.1 eV.", "The formation energy is relative to bcc Ta, ferromagnetic bcc Fe and α-Ga.", "Our list of phases has no other structure of this formula, so none was compared.", "r²SCAN puts the magnetic metals Cr, Fe and Co too low in energy beside many of their compounds, so one that has been made can seem unstable, most of all where that element is among its competing phases. In our tests, the formation energies of CoSb, Co₂P, Zr₂Co, HfCo₂, FeGe, FeSi and Cr₃Si lay about 0.1 to 0.2 eV per atom above measured ones, but those of Pt's alloys with Cr or Fe (CrPt₃, FePt, FePt₃ and Fe₃Pt) lay about as far below.", "r²SCAN can give a metal moments that are too large, or that the real one lacks, and can choose the wrong order."], "values": {"formation_energy_eV_per_atom": -0.069, "energy_above_hull_meV_per_atom": 74, "cohesive_energy_eV_per_atom": 6.97, "band_gap_eV": 0.0, "states_at_fermi_level_per_eV_per_atom": 0.74, "unenhanced_sommerfeld_coefficient_mJ_per_K2_per_mol_of_atoms": 1.74, "density_g_per_cm3": 14.97, "volume_Å3_per_atom": 16.8, "magnetic_order": "antiferromagnetic", "kind_of_order_is_decided_in_this_method": true, "net_moment_μB_per_formula_unit": 0.0, "formation_energy_with_spin_orbit_eV_per_atom": -0.069, "band_gap_with_spin_orbit_eV": 0.0, "states_at_fermi_level_with_spin_orbit_per_eV_per_atom": 0.77, "dimensions_of_bonding": 3, "is_polar": false, "nearest_neighbours_Å": {"Ta–Ta": 2.52, "Ta–Fe": 2.85, "Ta–Ga": 2.87}, "neighbours": {"Ta": "10 Ta (1 at 2.52, 1 at 2.60 and 8 at 3.14 Å), 2 Fe at 2.85 Å and 2 Ga at 2.87 Å", "Fe": "12 Ta at 2.85 Å [icosahedron]", "Ga": "12 Ta at 2.87 Å [icosahedron]"}, "lowest_mixture_of_other_formulas": [{"formula": "Ta2Ga", "space_group": "I4/mcm", "share_of_atoms": 0.375, "formation_energy_eV_per_atom": -0.308, "structure_is_from": "OQMD"}, {"formula": "Ta", "space_group": "P-42_1m", "share_of_atoms": 0.354, "formation_energy_eV_per_atom": -0.01, "lies_below_the_elements_reference": true, "structure_is_from": "the Materials Project"}, {"formula": "Ta7Fe6", "space_group": "R-3m", "share_of_atoms": 0.271, "formation_energy_eV_per_atom": -0.089, "structure_is_from": "the Materials Project"}], "energy_above_that_mixture_meV_per_atom": 74}, "structure": {"cell": {"a": 5.122}, "sites": [["Ta", "6f", 0.2459, 0, 0.5], ["Fe", "1a", 0, 0, 0], ["Ga", "1b", 0.5, 0.5, 0.5]], "relaxed_in": "r²SCAN", "before_relaxation": {"source": "a calculated one from the Alexandria database", "space_group": "Pm-3", "cell": {"a": 5.135}, "sites": [["Ta", "6f", 0.2458, 0, 0.5], ["Fe", "1a", 0, 0, 0], ["Ga", "1b", 0.5, 0.5, 0.5]]}}, "run_times": {"relaxation_and_ground_state": ["The learned potential PET-OMat, first guess at the structure, which DFT may not use (8 atoms): 12 s on 4 vCPUs (Intel Xeon).", "r²SCAN single point, 9 runs: from 7 s (8 atoms, 250 k-points, light settings) to 30 s (8 atoms, 686 k-points, spin-polarised) on 4 vCPUs (Intel Xeon), summing to 2.3 min.", "r²SCAN single point, 4 runs (16 atoms, spin-polarised): from 16 s to 19 s (both of those: 128 k-points, light settings) on 16 vCPUs (Intel Xeon), summing to 69 s.", "r²SCAN relaxation, 2 runs (spin-polarised, 4 steps): 12 s (16 atoms, 5×5×5 k-mesh) and 23 s (8 atoms, 250 k-points) on 16 vCPUs.", "r²SCAN single point with band energies (16 atoms, 7×7×7 k-mesh, bands at 54 k-points, spin-polarised): 33 s on 16 vCPUs (Intel Xeon).", "r²SCAN single point with density of states (16 atoms, 4×4×4 k-mesh, 8×8×8 k-mesh for the density of states, spin-polarised): 13 s on 16 vCPUs (Intel Xeon).", "r²SCAN+SOC single point with density of states (16 atoms, 4×4×4 k-mesh, 8×8×8 k-mesh for the density of states): 77 s on 16 vCPUs (Intel Xeon).", "Together these used 70 vCPU-minutes."]}}